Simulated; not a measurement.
{"formula": "Li6Eu5Sn9", "space_group": "Cmcm", "property": "plasma frequency and Fermi velocity", "method": {"name": "r²SCAN", "program": "The DFT code and BoltzTraP2 26.3.1", "known_error": "In our tests on 28 metals, its plasma frequencies missed the measured ones by 13% in the median and were mostly too high, most of all in the magnets Fe and FeSn, at 1.7 and 2.6 times the measured."}, "notes": ["BoltzTraP2 interpolated the bands from 705 irreducible k-points. The sums over the Fermi surface are at 300 K, without spin–orbit coupling. The plasma frequency is Drude's, unscreened. All electrons are taken to have one mean free path λ, which isn't calculated. Correlations that make electrons heavier are left out.", "These are the figures of the magnetic order that is given, and can change much with that order.", "The remaining notes are on the crystal's structure and ground state.", "r²SCAN puts Eu's filled 4f levels too high, which narrows the gap of a compound of divalent Eu or closes it, and its volume can be 5% too small.", "r²SCAN can choose the wrong magnetic order in a metal."], "caution": "The crystal's structure or ground state is in some doubt; see the notes after the results.", "structure": {"cell": {"a": 4.796, "b": 28.866, "c": 15.04}, "sites": [["Li", "8f", 0, 0.099, 0.153], ["Li", "8f", 0, 0.1615, 0.5246], ["Li", "8f", 0, 0.2645, 0.0541], ["Eu", "4c", 0, 0.2006, 0.25], ["Eu", "4c", 0, 0.3422, 0.25], ["Eu", "4c", 0, 0.4914, 0.25], ["Eu", "8f", 0, 0.4326, 0.0062], ["Sn", "4c", 0, 0.6108, 0.25], ["Sn", "8f", 0, 0.0077, 0.0948], ["Sn", "8f", 0, 0.0886, 0.6538], ["Sn", "8f", 0, 0.2329, 0.6524], ["Sn", "8f", 0, 0.3296, 0.593]], "relaxed_in": "r²SCAN", "starting_structure": "a measured one from the Crystallography Open Database"}, "values": {"plasma_frequency_eV": 1.6, "rms_fermi_velocity_1e5_m_per_s": 2.77, "resistivity_times_mean_free_path_1e-16_ohm_m2": 57.4, "lowest_plasma_frequency_eV": 0.81, "highest_plasma_frequency_eV": 2.44, "resistivity_times_mean_free_path_along_best_axis_1e-16_ohm_m2": 26.0, "resistivity_times_mean_free_path_along_worst_axis_1e-16_ohm_m2": 182, "spin_polarisation_of_current_percent": -16}, "ground_state": {"method": "r²SCAN", "program": "dft", "energy_above_hull_meV_per_atom": 0, "magnetic_order": "ferrimagnetic", "kind_of_order_is_decided_in_this_method": false}, "notes_on_the_results": {"notes": ["The plasma frequency is 2.44 eV along a, 1.01 along c and 0.81 along b, with a root mean square of 1.60.", "The resistivity times λ is 26.0 × 10⁻¹⁶ Ω m² along a, 121 along c and 182 along b, with a harmonic mean of 57.4.", "The mean plasma frequency is 1.04 eV for the majority spin and 1.21 eV for the minority spin, which add in squares. In these sums the two spins have 0.16 and 0.17 states per eV and atom, with root-mean-square velocities of 2.60 and 2.93 × 10⁵ m/s. With one relaxation time, the current's spin polarisation is 16%, in favour of the minority spin.", "The remaining notes are on the crystal's structure and ground state.", "The magnetic order is undecided, since the lowest states are too close to rank with confidence.", "Spin–orbit coupling takes the ground state's density of states at the Fermi level from 0.34 to 0.83 per eV per atom. So large a change may come from a sharp peak, and is then unreliable."]}, "run_times": {"this_property": ["r²SCAN single point with band energies, 16 runs (40 atoms, 144 k-points, spin-polarised): from 88 s (bands at 26 k-points) to 12 min (bands at 235 k-points) on 16 vCPUs, summing to 88 min.", "BoltzTraP2, band interpolation and Boltzmann transport, 5 runs (40 atoms): from 6 s (89 bands, 26 irreducible k-points) to 21 s (89 bands, 705 irreducible k-points) on 4 vCPUs (AMD EPYC), summing to 49 s.", "Together these used 24 vCPU-hours."]}}